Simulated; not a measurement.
{"formula": "TiMnCoSn", "space_group": "F-43m", "property": "magnetic moments under pressure", "method": {"name": "r²SCAN, from cells of slightly less and more volume with the shape and atoms relaxed, at 0 K", "program": "dft", "known_error": "In our tests of r²SCAN on three strongly magnetic metals, the net moment's fall with pressure was within 12% of the measured one in two of them, but three times too small in YFe₂, and in 29 crystals whose d ln m/d ln V was 1 or more, another meta-GGA found no magnetic order in half, and typically differed by a factor of two in the rest."}, "notes": ["The values leave out spin–orbit coupling.", "The remaining notes are on the crystal's structure and ground state.", "r²SCAN puts the magnetic metals Cr, Fe and Co too low in energy beside many of their compounds, so one that has been made can seem unstable, most of all where that element is among its competing phases.", "r²SCAN can give a metal moments that are too large, or that the real one lacks, and can choose the wrong order."], "caution": "Some of these results are doubtful; see the notes after them.", "structure": {"cell": {"a": 6.228}, "sites": [["Ti", "4a", 0, 0, 0], ["Mn", "4c", 0.25, 0.25, 0.25], ["Co", "4d", 0.75, 0.75, 0.75], ["Sn", "4b", 0.5, 0.5, 0.5]], "relaxed_in": "r²SCAN", "starting_structure": "a calculated one from the Open Quantum Materials Database"}, "values": {"log_moment_slope_with_log_volume": 1.09, "hydrostatic_bulk_modulus_GPa": 122}, "ground_state": {"method": "r²SCAN", "program": "dft", "energy_above_hull_meV_per_atom": 139, "magnetic_order": "ferrimagnetic"}, "notes_on_the_results": {"notes": ["With 2% less and more volume (steps of 0.02 in ln V), and the shape and atoms relaxed, in the same magnetic order, the pressure changes by +2.55 and −2.33 GPa, which is a bulk modulus of 122 GPa.", "The integral of the spin density's size, which is 1.62 μB per atom, changes by −2.21% when squeezed and by +2.15% when stretched, so d ln m/d ln V is 1.09. The net moment changes by −0.062 and +0.055 μB per formula unit.", "Its elastic constants didn't settle whether the structure is mechanically stable, and these results are for it with its symmetry kept."]}, "run_times": {"this_property": ["r²SCAN relaxation in a fixed cell, 3 runs (4 atoms, 15×15×15 k-mesh, spin-polarised, 1 step): 9 to 10 s each on 16 vCPUs (AMD EPYC), summing to 28 s."]}}